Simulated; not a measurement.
{"formula": "CsLu(BH4)4", "space_group": "I4_1/a", "property": "electric field gradients and quadrupole couplings", "method": {"name": "r²SCAN", "program": "dft", "known_error": "In our tests on 74 crystals, 83 quadrupole couplings of various elements lay typically 10% from the measured ones, and within 25% four times in five, though small ones can be far off."}, "notes": ["The gradients are for atoms at rest. Vzz is the tensor's principal value of largest size. A coupling is the size of eQVzz/h, for the isotope's tabulated quadrupole moment Q (Stone, IAEA, INDC(NDS)-0833, 2021). A site's number counts its element's sites in the structure's order.", "Spin–orbit coupling is left out, which can move the gradients at and beside Lu. In our tests it moved some heavy elements' by next to nothing, and Bi's in Bi₂Se₃ by over half.", "Our tests had no ²H.", "The remaining notes are on the crystal's structure and ground state.", "The gap in r²SCAN is typically 20 to 30% too narrow, by our tests."], "structure": {"origin_choice": 2, "cell": {"a": 7.432, "c": 18.896}, "sites": [["Cs", "4a", 0, 0.25, 0.125], ["Lu", "4b", 0, 0.25, 0.625], ["B", "16f", 0.107, 0.0008, 0.6949], ["H", "16f", 0.0517, 0.4648, 0.7077], ["H", "16f", 0.11, 0.4436, 0.545], ["H", "16f", 0.1156, 0.4681, 0.3691], ["H", "16f", 0.1285, 0.0867, 0.9796]], "relaxed_in": "r²SCAN", "starting_structure": "a guess, made by putting other elements into another crystal's structure, and relaxing or resizing it with learned potentials"}, "values": {"sites": {"Cs": {"Vzz_1e21_V_per_m2": -2.3, "asymmetry": 0.0, "isotope": "133Cs", "quadrupole_coupling_size_MHz": 0.19, "highest_NQR_line_MHz": 0.041}, "Lu": {"Vzz_1e21_V_per_m2": 2.67, "asymmetry": 0.0, "isotope": "175Lu", "quadrupole_coupling_size_MHz": 226, "highest_NQR_line_MHz": 48.4}, "B": {"Vzz_1e21_V_per_m2": -0.73, "asymmetry": 0.2, "Vzz_axis": "towards a neighbouring H", "isotope": "11B", "quadrupole_coupling_size_MHz": 0.714, "highest_NQR_line_MHz": 0.359}, "H1": {"Vzz_1e21_V_per_m2": 1.63, "asymmetry": 0.21, "isotope": "2H", "quadrupole_coupling_size_MHz": 0.112, "highest_NQR_line_MHz": 0.09}, "H2": {"Vzz_1e21_V_per_m2": 1.61, "asymmetry": 0.22, "isotope": "2H", "quadrupole_coupling_size_MHz": 0.111, "highest_NQR_line_MHz": 0.09}, "H3": {"Vzz_1e21_V_per_m2": 1.6, "asymmetry": 0.22, "isotope": "2H", "quadrupole_coupling_size_MHz": 0.11, "highest_NQR_line_MHz": 0.089}, "H4": {"Vzz_1e21_V_per_m2": 2.01, "asymmetry": 0.05, "isotope": "2H", "quadrupole_coupling_size_MHz": 0.139, "highest_NQR_line_MHz": 0.106}}}, "ground_state": {"method": "r²SCAN", "program": "dft", "energy_above_hull_meV_per_atom": 0, "magnetic_order": "none"}, "notes_on_the_results": {"notes": ["By Löwdin's projections, B's p orbital along the axis of Vzz holds 1.03 electrons, and the two across it 0.86 each on average. These counts move charge from anions to cations, so they compare only between sites with like neighbours, and to about 0.03 electron. In our tests an imbalance of under 0.2 electron followed the gradient poorly."]}, "run_times": {"this_property": ["r²SCAN single point with electric field gradients (44 atoms, 75 k-points): 11 s on 16 vCPUs (Intel Xeon).", "r²SCAN single point (44 atoms, 75 k-points): 5 s on 16 vCPUs (AMD EPYC).", "Together these used 4.3 vCPU-minutes."]}}